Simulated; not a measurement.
{"formula": "HfFeNi4", "space_group": "F-43m", "property": "optical response and colour of a metal", "method": {"name": "r²SCAN", "program": "dft", "known_error": "In our tests on 21 metals, its reflectance near 633 nm missed the measured one by 4 percentage points in the median, but by 19 to 28 in copper, TiN and AuAl₂, and in an earlier test by 38 in VN."}, "notes": ["The spectrum is that of independent particles, without local fields or spin–orbit coupling. The free electrons' damping isn't calculated, but taken as 0.1 eV. The transitions between bands are smeared by 0.1 eV, and their lifetimes, which would smooth peaks and dips, are left out.", "A reflectance is a flat surface's at normal incidence, and the colour is that of its mirror reflection in daylight. They and ε are means over polarisations. The film is free-standing and has that mean ε, and the sunlight is AM1.5G. The sphere is far smaller than the wavelength, and a value for a range is a mean over photon energy. The dip is the lowest clear local minimum from 390 to 750 nm, and its place is only rough.", "These are the figures of the magnetic order that is given, and can change much with that order. The plasma energy and colour can be far off if the moments are false.", "The lowest plasmon is taken as the first energy at which ε₁ rises through zero with an ε₂ under 2, or under 5 if that zero is sharp. The strongest peak of energy loss can lie far higher. Over 8 eV ε₁ often grazes zero, so the plasmon can be many eV wide, and another zero could have counted. Its energy hasn't been tested against measurement.", "The remaining notes are on the crystal's structure and ground state.", "r²SCAN puts the magnetic metals Cr, Fe and Co too low in energy beside many of their compounds, so one that has been made can seem unstable, most of all where that element is among its competing phases.", "r²SCAN can give a metal moments that are too large, or that the real one lacks, and can choose the wrong order."], "structure": {"cell": {"a": 6.674}, "sites": [["Hf", "4a", 0, 0, 0], ["Fe", "4c", 0.25, 0.25, 0.25], ["Ni", "16e", 0.624, 0.624, 0.624]], "relaxed_in": "r²SCAN", "starting_structure": "a calculated one from the Alexandria database"}, "values": {"unscreened_plasma_energy_of_free_electrons_eV": 2.9, "lowest_plasmon_eV": 9.48, "interband_onset_eV": null, "reflectance_percent": {"450 nm": 50, "550 nm": 62, "633 nm": 69, "650 nm": 69}, "permittivity_at_633_nm": {"ε1": -14, "ε2": 24}, "dip_in_reflectance": {"wavelength_nm": 440, "reflectance_percent": 49}, "interband_ε2": {"0.5 eV": 41, "0.75 eV": 93, "1 eV": 80, "1.25 eV": 54, "1.5 eV": 44, "2 eV": 22, "3 eV": 16, "5 eV": 7.4}, "plasmonic_quality_−ε1/ε2_at_633_nm": 0.56, "colour_CIELAB": {"L*": 83, "a*": 4, "b*": 10, "C*": 11}, "sunlight_absorbed_by_an_opaque_piece_percent": 34, "daylight_through_a_10_nm_film_percent": 24, "absorption_of_a_small_sphere_in_water_um2_per_um3": {"400 to 700 nm": 15, "700 to 1350 nm": 2.9}, "mean_interband_ε2_from_800_to_2500_nm": 67}, "ground_state": {"method": "r²SCAN", "program": "dft", "energy_above_hull_meV_per_atom": 86, "magnetic_order": "ferromagnetic"}, "notes_on_the_results": {"notes": ["The mean ε₁ first rises through zero at 0.33 eV, but with an ε₂ of 68 that is too damped to count as a plasmon. The lowest zero that is sharp, or has little loss, is the plasmon at 9.48 eV.", "Up to 8 eV, the mean ε₂ of the transitions between bands has local peaks of 104 at 0.8 eV and 9.4 at 5.5 eV. It is already over 1 at 0.3 eV, the lowest energy that is looked at, so no onset is given. A clear window, in which it stays under 1 just above the plasmon, is looked for only where the plasmon lies under 5 eV.", "The absorption of a small sphere of it in water has no strong, clear peak between 0.5 and 5 eV, but rises to 66 μm² per μm³ by 5 eV. The sphere's plasmon needs ε₁ near −3.5 and a small ε₂."]}, "run_times": {"this_property": ["r²SCAN single point with independent-particle optics (6 atoms, 11×11×11 k-mesh, 115 bands, k·p interpolation between the k-points, spin-polarised): 93 s on 4 vCPUs (AMD EPYC)."]}}